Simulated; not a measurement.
{"formula": "BeBr2", "space_group": "Ibam", "property": "relaxed structure and ground state", "method": {"name": "vdW-DF2", "program": "VASP 6.6.1", "in_general": "The crystal is relaxed with density functional theory in VASP, a plane-wave PAW code, using vdW-DF2, a nonlocal van der Waals functional, with spin. DFT starts from a learned potential's guess (PET-MAD or PET-OMat) where that lies near the starting structure, and from the starting structure too where the guess goes far. A few collinear magnetic orders are tried wherever a moment survives, and the relaxation keeps the starting symmetry unless such an order lowers it. All this is at 0 K, for perfectly ordered crystals, without zero-point energy, spin–orbit coupling or a Hubbard U. VASP gives the energies, forces and stresses, and our own optimiser moves the atoms and the cell, with the stress corrected for the finite cutoff."}, "structure": {"cell": {"a": 5.648, "b": 10.6, "c": 5.699}, "sites": [["Be", "4a", 0, 0, 0.25], ["Br", "8j", 0.2147, 0.1147, 0]], "relaxed_in": "vdW-DF2", "starting_structure": "a measured one from the Crystallography Open Database", "before_relaxation": {"space_group": "Ibam", "cell": {"a": 5.569, "b": 10.405, "c": 5.543}, "sites": [["Be", "4a", 0, 0, 0.25], ["Br", "8j", 0.2142, 0.115, 0]]}}, "values": {"volume_Å3_per_atom": 28.43, "density_g_per_cm3": 3.29, "formation_energy_eV_per_atom": -1.058, "band_gap_eV": 4.79, "least_direct_gap_eV": 4.97, "magnetic_order": "none"}, "measured": ["Measured at an unlisted temperature: a = 5.569 Å, b = 10.405 Å and c = 5.543 Å (Zhurnal Neorganicheskoi Khimii 45, 1619, 2000; COD 1526850). The relaxed volume is 6.2% larger. In the measured cell, the relaxed fractional coordinates put every atom within 0.01 Å of its measured place."], "notes_on_the_results": {"notes": ["Relaxed BeBr₂: space group Ibam, 6 atoms in the primitive cell, 28.43 Å³ per atom, 3.29 g/cm³", "Neighbours: Be has 4 Br at 2.23 Å [BeBr₄ tetrahedron, angles 101 to 114°]. Br has 2 Be at 2.23 Å (79° apart). The shortest Be–Be distance is 2.85 Å.", "The strongest bonds, judged by their lengths, form chains, and the shortest contact between those is Br–Br at 4.03 Å.", "DFT ends in this structure both from the starting structure and from a learned potential's guess.", "Formation energy: −1.058 eV per atom, from hcp Be (space group P6_3/mmc) and solid Br₂ (space group Cmce).", "Magnetism: no moments survive from a start with parallel spins.", "Band gap (vdW-DF2): 4.79 eV, indirect, from a point near k = (0.54, 0, 0) to Γ. The least direct gap is 4.97 eV, at Γ. Here k is in the reciprocal axes of the conventional cell."]}, "run_times": {"this_calculation": ["VASP, vdW-DF2 single point, 2 runs (6 atoms, 32 k-points, spin-polarised, light settings): 25 to 39 s each on 16 vCPUs (AMD EPYC).", "The learned potential PET-OMat, finite-difference Hessian to precondition DFT's relaxation, 3 runs (6 atoms): 9 s each on 4 vCPUs (AMD EPYC), summing to 27 s.", "VASP, vdW-DF2 relaxation, 3 runs (6 atoms): from 70 s (16 k-points, 4 steps) to 1.9 min (32 k-points, 5 steps) on 16 vCPUs, summing to 4.4 min.", "VASP, vdW-DF2 single point with band energies (6 atoms, 72 k-points, bands at 88 k-points): 52 s on 16 vCPUs (Intel Xeon).", "Together these used 1.7 vCPU-hours."]}}